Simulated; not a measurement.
{"formula": "RbGd2Ag3Te5", "space_group": "Cmcm", "property": "electric field gradients and quadrupole couplings", "method": {"name": "r²SCAN+rVV10", "program": "dft", "known_error": "In our tests on 74 crystals, none a known magnet or with a U, 83 quadrupole couplings lay typically 10% from the measured ones, but small ones can be far off, and in four salts with nearly degenerate d orbitals Fe's Mössbauer splittings were mostly 1.6 to 3 times too large."}, "notes": ["The gradients are for atoms at rest. Vzz is the tensor's principal value of largest size. A coupling is the size of eQVzz/h, for the isotope's tabulated quadrupole moment Q (Stone, IAEA, INDC(NDS)-0833, 2021). A site's number counts its element's sites in the structure's order.", "Spin–orbit coupling is left out, which can move the gradients at and beside Gd and Te. In our tests it moved some heavy elements' by next to nothing, and Bi's in Bi₂Se₃ by over half.", "The gradient at Gd is less sure than the known error says: in our tests on three metals, Gd's was 0.4 to 1.6 times the measured one.", "The gradients are those of the magnetic state, whose order, uneven filling of the orbitals or slight distortion can give a site a gradient or an asymmetry that the structure's symmetry forbids. Where it makes a site's atoms differ, the largest is given. An NQR line leaves out the hyperfine field of that order, which would split it.", "The remaining notes are on the crystal's structure and ground state.", "Without spin–orbit coupling, a narrow gap in r²SCAN+rVV10 of a compound of Sb, Te, Hg or Tl can be too wide as well as too narrow.", "With spin–orbit coupling a gap in r²SCAN+rVV10 is usually too narrow, so it needn't be nearer the real one than the gap without.", "r²SCAN+rVV10 can choose the wrong magnetic order, or give one to a crystal that really has none."], "caution": "Some of these results are doubtful; see the notes after them.", "structure": {"cell": {"a": 4.552, "b": 15.953, "c": 18.432}, "sites": [["Rb", "4c", 0, 0.0567, 0.25], ["Ag", "4c", 0, 0.3351, 0.25], ["Ag", "8f", 0, 0.4152, 0.528], ["Gd", "8f", 0, 0.1913, 0.5948], ["Te", "4c", 0, 0.7368, 0.25], ["Te", "8f", 0, 0.1734, 0.0728], ["Te", "8f", 0, 0.44, 0.1236]], "relaxed_in": "r²SCAN+rVV10", "starting_structure": "a measured one from the Crystallography Open Database"}, "values": {"sites": {"Rb": {"Vzz_1e21_V_per_m2": 1.07, "asymmetry": 0.82, "Vzz_axis": "along a", "isotope": "87Rb", "quadrupole_coupling_size_MHz": 3.46, "highest_NQR_line_MHz": 1.91}, "Ag1": {"Vzz_1e21_V_per_m2": -6.16, "asymmetry": 0.5}, "Ag2": {"Vzz_1e21_V_per_m2": 1.66, "asymmetry": 0.1}, "Gd": {"Vzz_1e21_V_per_m2": -5.42, "asymmetry": 0.4, "isotope": "155Gd", "quadrupole_coupling_size_MHz": 166, "highest_NQR_line_MHz": 85.5}, "Te1": {"Vzz_1e21_V_per_m2": -11.1, "asymmetry": 0.97}, "Te2": {"Vzz_1e21_V_per_m2": -17.6, "asymmetry": 0.63}, "Te3": {"Vzz_1e21_V_per_m2": 27.9, "asymmetry": 0.27}}}, "ground_state": {"method": "r²SCAN+rVV10", "program": "dft", "energy_above_hull_meV_per_atom": 0, "magnetic_order": "antiferromagnetic"}, "notes_on_the_results": {"notes": ["Where the asymmetry is near 1, Vzz's sign and axis say little.", "The remaining notes are on the crystal's structure and ground state.", "The ground state's band edges weren't searched for again with spin–orbit coupling, so its gap with that may be too wide."]}, "run_times": {"this_property": ["r²SCAN+rVV10 single point with electric field gradients (44 atoms, 48 k-points, spin-polarised): 9.6 min on 16 vCPUs (AMD EPYC)."]}}